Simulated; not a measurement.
{"formula": "CsUOBr4", "space_group": "C2/m", "property": "orbital make-up of the electronic states", "method": {"name": "r²SCAN+rVV10, with Löwdin's projections of the states", "program": "our DFT code", "known_error": "In our tests on 61 crystals, our DFT code and VASP agreed within 0.05 eV on a centre and 1 point on a share nine times in ten, but another choice of orbitals often changes a share by 10 to 60% of itself, and typically moves a centre by 0.1 eV, or by 0.3 for an early metal's d and 0.7 for a metal's p."}, "notes": ["Our DFT code projects the states on free atoms' orbitals, made orthogonal by Löwdin's method, and our own script averages over energy, so counts and shares are approximate.", "A shell's centre is the mean energy of the middle 80% of its filled states, over all its element's atoms, and its marks are the means around their 10% and 90% points. Its count includes its share of the bonds, so a formally empty shell has one too.", "What a shell has below the lowest energy that is counted, as in the 2s bands of N, O and F, is left out, so its count can be short.", "Energies are from the valence-band top, and states are counted down to −12 eV, or −17 for Cs 5p. A shell may have gaps between its marks, so its centre is a mean and needn't be a level. Weight in a distant band can pull a mark far out, and the centre too.", "In reality the 5f states of U are much changed by spin–orbit coupling and by correlation, which are left out, so their figures are only a rough guide.", "The shares of the highest filled and the lowest empty state are means over any states that are degenerate with them. Those within 0.3 eV can differ, since a flatter band nearby can outweigh that state.", "The rest of the states lies in shells that aren't named, such as most elements' outer s, or in no orbital, as between the atoms. Most metals' empty p shells aren't projected on, so their neighbours' counts and shares take in part of that weight.", "The empty d shell of Cs isn't projected on, so the other atoms' shares take in part of that weight.", "The d shell of U is wide enough to take in part of the neighbours' states, so its weight in the filled states can be too high.", "These states are calculated without spin–orbit coupling, which would split Br 4p and Cs 5p.", "The remaining notes are on the crystal's structure and ground state.", "A partly filled 5f shell has several states in r²SCAN, and a calculation can end in one that is up to 0.1 eV per atom above the lowest, with another gap and another ranking of the magnetic orders.", "The ground state's moments on uranium are the spins alone, without the orbital moments that spin–orbit coupling brings. The real moments on uranium, and their order, may be quite different, or they may vanish.", "r²SCAN puts the filled 5f levels of uranium too high and the empty ones too low, so the real gap may be much wider than r²SCAN's, as it was by 1.5 to 2 eV in our tests of three dioxides.", "With spin–orbit coupling a gap in r²SCAN+rVV10 is usually too narrow, so it needn't be nearer the real one than the gap without.", "r²SCAN+rVV10 can choose the wrong magnetic order, or give one to a crystal that really has none."], "caution": "The crystal's structure or ground state is in some doubt; see the notes after the results.", "values": {"filled_shells": {"Cs 5p": {"electrons_per_atom": 6.0, "centre_eV": -7.19, "lower_mark_eV": -7.5, "upper_mark_eV": -6.9}, "U 6d": {"electrons_per_atom": 1.8, "centre_eV": -3.17, "lower_mark_eV": -4.6, "upper_mark_eV": -1.5}, "U 5f": {"electrons_per_atom": 2.7, "centre_eV": -1.32, "lower_mark_eV": -3.6, "upper_mark_eV": 0.0}, "O 2p": {"electrons_per_atom": 4.4, "centre_eV": -3.7, "lower_mark_eV": -4.9, "upper_mark_eV": -2.2}, "Br 4p": {"electrons_per_atom": 5.3, "centre_eV": -1.69, "lower_mark_eV": -2.9, "upper_mark_eV": -0.9}}, "shares_within_0.3_eV_of_the_valence_band_top_percent": {"U 5f": 99}, "shares_within_0.3_eV_of_the_conduction_band_bottom_percent": {"U 5f": 83, "Br 4p": 15, "the rest": 2}, "shares_of_the_highest_filled_state_percent": {"U 5f": 99, "Br 4p": 1}, "shares_of_the_lowest_empty_state_percent": {"U 5f": 82, "Br 4p": 15, "the rest": 3}}, "structure": {"cell": {"a": 13.306, "b": 4.13, "c": 8.635, "beta": 109.97}, "sites": [["Cs", "2a", 0, 0, 0], ["U", "2d", 0, 0.5, 0.5], ["O", "2c", 0, 0, 0.5], ["Br", "4i", 0.3535, 0, 0.6558], ["Br", "4i", 0.3438, 0, 0.1938]], "relaxed_in": "r²SCAN+rVV10", "starting_structure": "a guess, made by putting other elements into another crystal's structure, and relaxing or resizing it with learned potentials"}, "ground_state": {"method": "r²SCAN+rVV10", "program": "our DFT code", "energy_above_hull_meV_per_atom": 0, "magnetic_order": "antiferromagnetic"}, "notes_on_the_results": {"notes": ["The highest energy at which Cs 5p holds most of the states is −6.86 eV, and the next band begins 0.95 eV above that.", "The remaining notes are on the crystal's structure and ground state.", "The crystal's strongest bonds, judged by their lengths, formed layers before its relaxation, and now form a three-dimensional network."]}, "run_times": {"this_property": ["Our DFT code, r²SCAN+rVV10 single point with density of states (14 atoms, 48 k-points, 504-point k-mesh for the density of states, spin-polarised): 54 s on 16 vCPUs (AMD EPYC)."]}}